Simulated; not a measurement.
{"formula": "CuInSnSe4", "space_group": "Imma", "property": "Bader charges", "method": {"name": "r²SCAN+rVV10, with Bader's analysis of the density", "program": "our DFT code", "known_error": "In our tests on over 100 crystals, our DFT code's and VASP's mean charges of an element differed by 0.01 e in the median, and by about 0.3 e at most, in perchlorates, where our DFT code's match a calculation with all the electrons."}, "notes": ["A Bader charge is not an oxidation state: in a salt it's usually smaller, and in an alloy it also counts how the atoms share the space.", "Our own script averages the atoms' charges, and gives any maximum of the density on a bond between two like atoms of a non-metal or metalloid to those atoms.", "The values leave out spin–orbit coupling.", "The remaining notes are on the crystal's structure and ground state.", "r²SCAN+rVV10 puts Cu's and Ag's filled d levels too high, so such a compound's gap is typically 0.6 to 1.1 eV too narrow, and can close."], "values": {"mean_charges_e": {"Cu": 0.48, "In": 1.24, "Sn": 1.35, "Se": -0.77}, "mean_basin_volumes_Å3": {"Cu": 16.0, "In": 16.3, "Sn": 17.1, "Se": 29.4}}, "structure": {"cell": {"a": 7.771, "b": 7.816, "c": 10.991}, "sites": [["Cu", "4e", 0, 0.25, 0.6336], ["In", "4c", 0.25, 0.25, 0.25], ["Sn", "4a", 0, 0, 0], ["Se", "8h", 0, 0.0059, 0.2452], ["Se", "8i", 0.247, 0.25, 0.999]], "relaxed_in": "r²SCAN+rVV10", "starting_structure": "a calculated one from the Alexandria database"}, "ground_state": {"method": "r²SCAN+rVV10", "program": "our DFT code", "energy_above_hull_meV_per_atom": 3, "magnetic_order": "none"}, "run_times": {"this_property": ["Our DFT code, r²SCAN+rVV10 single point with Bader charges (14 atoms, 5×5×5 k-mesh): 48 s on 4 vCPUs (AMD EPYC)."]}}